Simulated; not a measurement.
{"formula": "La2Ni3AgAs4", "space_group": "P-4m2", "property": "optical response and colour of a metal", "method": {"name": "r²SCAN", "program": "dft", "known_error": "In our tests on 21 metals, its reflectance near 633 nm missed the measured one by 4 percentage points in the median, but by 19 to 28 in copper, TiN and AuAl₂, and in an earlier test by 38 in VN."}, "notes": ["The spectrum is that of independent particles, without local fields or spin–orbit coupling. The free electrons' damping isn't calculated, but taken as 0.1 eV. The transitions between bands are smeared by 0.1 eV, and their lifetimes, which would smooth peaks and dips, are left out.", "A reflectance is a flat surface's at normal incidence, and the colour is that of its mirror reflection in daylight. They and ε are means over polarisations. The film is free-standing and has that mean ε, and the sunlight is AM1.5G. The sphere is far smaller than the wavelength, and a value for a range is a mean over photon energy. The dip is the lowest clear local minimum from 390 to 750 nm, and its place is only rough.", "r²SCAN misplaces the f levels of La, so the transitions from or to them are unreliable.", "The lowest plasmon is taken as the first energy at which ε₁ rises through zero with an ε₂ under 2, or under 5 if that zero is sharp. The strongest peak of energy loss can lie far higher. Over 8 eV ε₁ often grazes zero, so the plasmon can be many eV wide, and another zero could have counted. Its energy hasn't been tested against measurement."], "values": {"unscreened_plasma_energy_of_free_electrons_eV": 3.19, "least_unscreened_plasma_energy_over_polarisations_eV": 2.63, "polarisation_of_plasmon_and_onset": "across c", "lowest_plasmon_eV": 15.79, "interband_onset_eV": null, "reflectance_percent": {"450 nm": 42, "550 nm": 47, "633 nm": 45, "650 nm": 45}, "permittivity_at_633_nm": {"ε1": 5.4, "ε2": 16}, "dip_in_reflectance": {"wavelength_nm": 400, "reflectance_percent": 40}, "interband_ε2": {"0.5 eV": 54, "0.75 eV": 39, "1 eV": 25, "1.25 eV": 15, "1.5 eV": 16, "2 eV": 16, "3 eV": 11, "5 eV": 9.1}, "colour_CIELAB": {"L*": 74, "a*": -3, "b*": 4, "C*": 5}, "sunlight_absorbed_by_an_opaque_piece_percent": 49, "daylight_through_a_10_nm_film_percent": 28, "width_of_hyperbolic_range_eV": 0.0, "absorption_of_a_small_sphere_in_water_um2_per_um3": {"400 to 700 nm": 16, "700 to 1350 nm": 7.4}, "mean_interband_ε2_from_800_to_2500_nm": 27}, "structure": {"cell": {"a": 4.325, "c": 9.666}, "sites": [["La", "2g", 0, 0.5, 0.2572], ["Ni", "1a", 0, 0, 0], ["Ni", "2g", 0, 0.5, 0.6064], ["Ag", "1b", 0.5, 0.5, 0], ["As", "1c", 0.5, 0.5, 0.5], ["As", "1d", 0, 0, 0.5], ["As", "2g", 0, 0.5, 0.8545]], "relaxed_in": "r²SCAN", "starting_structure": "a calculated one from the Alexandria database"}, "ground_state": {"method": "r²SCAN", "program": "dft", "energy_above_hull_meV_per_atom": 55, "magnetic_order": "none"}, "notes_on_the_results": {"notes": ["The free electrons' plasma energy is 3.19 eV (3.4 across c and 2.6 along c). The plasmon is given for light polarised across c, where the crystal conducts best. That polarisation's ε₁ first rises through zero at 1.34 eV, but with an ε₂ of 16 that is too damped to count as a plasmon. The lowest zero that is sharp, or has little loss, is the plasmon at 15.79 eV.", "For light polarised across c, the ε₂ of the transitions between bands is already over 1 at 0.3 eV, the lowest energy that is looked at, so no onset is given. A clear window, in which it stays under 1 just above the plasmon, is looked for only where the plasmon lies under 5 eV.", "At 633 nm, depending on the polarisation, it reflects 46% across c and 43% along c, a contrast of 3 points.", "The absorption of a small sphere of it in water has no strong, clear peak between 0.5 and 5 eV, but rises to 50 μm² per μm³ by 5 eV. The sphere's plasmon needs ε₁ near −3.5 and a small ε₂.", "From 4.43 eV to 6.39 eV, ε₁ is negative for one polarisation and positive for another, and that is the widest of several such stretches. But to count as hyperbolic it has to be larger in size than ε₂ in both, and no such range is 0.05 eV wide. Within that stretch it comes nearest at 5.88 eV, where ε is −1.3 + 7.5i across c and 1.0 + 7.0i along c."]}, "run_times": {"this_property": ["r²SCAN single point with independent-particle optics (10 atoms, 300 k-points, 75-point k-mesh for the optics, 171 bands, k·p interpolation between the k-points): 2.7 min on 4 vCPUs (Intel Xeon)."]}}